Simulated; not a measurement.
{"formula": "Ba2GaRuO6", "space_group": "Fm-3m", "property": "altermagnetism and spin splitting", "method": {"name": "r²SCAN", "program": "dft", "known_error": "Its classing of a given order agreed with a second analysis for all 137 antiferromagnets in our tests, so it is as sure as the calculated order and structure."}, "notes": ["These values belong to the calculated collinear order, which may well not be the real one, and another order would have others.", "The remaining notes are on the crystal's structure and ground state.", "r²SCAN can choose the wrong magnetic order, or give one to a crystal that really has none."], "caution": "The crystal's structure or ground state is in some doubt; see the notes after the results.", "structure": {"cell": {"a": 7.984}, "sites": [["Ba", "8c", 0.25, 0.25, 0.25], ["Ga", "4a", 0, 0, 0], ["Ru", "4b", 0.5, 0.5, 0.5], ["O", "24e", 0.2524, 0, 0]], "relaxed_in": "r²SCAN", "starting_structure": "a calculated one from the Alexandria database"}, "values": {"is_altermagnet": false, "largest_spin_moment_within_a_sphere_μB": 1.52}, "ground_state": {"method": "r²SCAN", "program": "dft", "energy_above_hull_meV_per_atom": 8, "magnetic_order": "antiferromagnetic"}, "notes_on_the_results": {"notes": ["In the calculated order, spins are opposed in 2/3 of the Ru–Ru pairs at 5.65 Å and in none at 7.98 Å. The real crystal's pattern can be another.", "It isn't an altermagnet, since a translation takes one spin's atoms to the other's, which makes the two spins' bands the same at every k-point. None of the orders that were searched is one.", "The remaining notes are on the crystal's structure and ground state.", "Without a U, the gap in r²SCAN of a compound with moments on an open d shell can be several times too narrow.", "The ground state leaves out spin–orbit coupling, which is strong on Ru, and can change or remove the moments, and with them the order and any gap."]}}